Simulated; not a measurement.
{"formula": "PtAu14Zn", "space_group": "Amm2", "property": "orbital make-up of the electronic states", "method": {"name": "r²SCAN, with Löwdin's projections of the states", "program": "our DFT code", "known_error": "In our tests on 61 crystals, our DFT code and VASP agreed within 0.05 eV on a centre and 1 point on a share nine times in ten, but another choice of orbitals often changes a share by 10 to 60% of itself, and typically moves a centre by 0.1 eV, or by 0.3 for an early metal's d and 0.7 for a metal's p."}, "notes": ["Our DFT code projects the states on free atoms' orbitals, made orthogonal by Löwdin's method, and our own script averages over energy, so counts and shares are approximate.", "A shell's centre is the mean energy of the middle 80% of its filled states, over all its element's atoms, and its marks are the means around their 10% and 90% points. Its count includes its share of the bonds, so a formally empty shell has one too.", "In our tests against measurement (in arXiv:1505.05245 and arXiv:2007.11150), r²SCAN put the d states of Zn and Cd 1.6 to 3.2 eV too high.", "Energies are from the Fermi level, and states are counted down to −12 eV, or −17 for Zn 3d. A shell may have gaps between its marks, so its centre is a mean and needn't be a level. Weight in a distant band can pull a mark far out, and the centre too.", "Densities of states are of both spins, and are converged to about 5%, except beside narrow peaks and in dips. Those at the Fermi level are averaged over about 0.1 eV, so beside a steep edge they take in its tail.", "These states are calculated without spin–orbit coupling, which would split Au 5d and Pt 5d."], "caution": "Some of these results are doubtful; see the notes after them.", "structure": {"cell": {"a": 9.61, "b": 5.749, "c": 9.953}, "sites": [["Pt", "2a", 0, 0, 0], ["Au", "2b", 0.5, 0, 0.1658], ["Au", "2b", 0.5, 0, 0.6653], ["Au", "4c", 0.247, 0, 0.3332], ["Au", "4c", 0.25, 0, 0.8325], ["Au", "4d", 0, 0.2494, 0.2526], ["Au", "4e", 0.5, 0.2489, 0.417], ["Au", "8f", 0.2418, 0.2482, 0.5809], ["Zn", "2a", 0, 0, 0.4998]], "relaxed_in": "r²SCAN", "starting_structure": "a calculated one from the Alexandria database"}, "values": {"filled_shells": {"Pt 5d": {"electrons_per_atom": 9.2, "centre_eV": -2.56, "lower_mark_eV": -5.5, "upper_mark_eV": -1.1}, "Au 5d": {"electrons_per_atom": 9.8, "centre_eV": -4.29, "lower_mark_eV": -6.4, "upper_mark_eV": -2.2}, "Zn 3d": {"electrons_per_atom": 10.0, "centre_eV": -7.5, "lower_mark_eV": -7.7, "upper_mark_eV": -6.5}}, "states_at_the_fermi_level_per_eV_per_atom": 0.21, "mean_states_per_eV_per_atom_in_ranges_from_the_fermi_level": {"−1.5 to 0 eV": 0.42, "−0.3 to 0 eV": 0.29, "0 to 0.3 eV": 0.18, "0 to 1.5 eV": 0.26}, "shares_at_the_fermi_level_percent": {"Au 5d": 28, "Pt 5d": 7, "the rest": 65}, "states_at_the_fermi_level_per_eV_per_atom_of_its_element": {"Pt 5d": 0.24, "Au 5d": 0.066, "Zn 3d": 0.003}}, "ground_state": {"method": "r²SCAN", "program": "our DFT code", "energy_above_hull_meV_per_atom": 42, "magnetic_order": "none"}, "notes_on_the_results": {"notes": ["Within 1.5 eV of the Fermi level the density of states, per eV and atom and averaged over about 0.1 eV, is highest (0.91) at −1.45 eV. Within 1.5 eV of the Fermi level it is lowest (0.17) at +0.15 eV.", "The rest of the states lies in shells that aren't named, such as most elements' outer s, or in no orbital, as between the atoms. At the Fermi level it is so large that the named shells are a poor description. Most metals' empty p shells aren't projected on, so their neighbours' counts and shares take in part of that weight."]}, "run_times": {"this_property": ["Our DFT code, r²SCAN single point with density of states (16 atoms, 196 k-points, 1,183-point k-mesh for the density of states): 75 s on 16 vCPUs (AMD EPYC)."]}}